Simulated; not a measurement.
{"formula": "SrAg2V4O12", "space_group": "P4/nbm", "property": "refractive index and optical absorption", "method": {"name": "r²SCAN by independent particles, moved to HSE06's gap, without excitons, local fields, phonons or spin–orbit coupling", "program": "dft", "known_error": "In our tests on 54 crystals with direct gaps over 1.2 eV, it missed the refractive index measured below the gap by 3% on average, while Abbe numbers were about a quarter too high, and absorption near the edge was often only half the measured."}, "notes": ["The onsets share the error of HSE06's gap. In our tests on 25 oxides of early transition metals to which it gave 2 to 4 eV, HSE06 missed the measured gap, mostly an edge of absorption, by 0.4 eV on average, and was usually too wide.", "The remaining notes are on the crystal's structure and ground state.", "r²SCAN puts Cu's and Ag's filled d levels too high, so such a compound's gap is typically 0.8 to 1.5 eV too narrow, and can close."], "values": {"refractive_index_at_long_wavelengths": 2.13, "electronic_permittivity": 4.55, "refractive_index_at_589_nm": 2.25, "refractive_index_at_589_nm_by_polarisation": {"across c": 2.22, "along c": 2.32}, "birefringence_at_long_wavelengths": 0.077, "birefringence_at_589_nm": 0.099, "abbe_number": 11, "onset_of_direct_absorption_at_1_per_μm_eV": 3.33, "onset_above_band_gap_eV": 0.0, "onset_of_direct_absorption_at_10_per_μm_eV": 3.38, "direct_absorption_at_589_nm_per_μm": 0, "efficiency_of_an_ideal_solar_cell_0.5_μm_thick_by_direct_absorption_percent": 2.1}, "structure": {"origin_choice": 2, "cell": {"a": 10.543, "c": 4.976}, "sites": [["Ag", "4e", 0, 0, 0], ["Sr", "2a", 0.25, 0.25, 0], ["V", "8l", 0.5332, 0.25, 0.5], ["O", "8m", 0.1336, 0.8664, 0.3458], ["O", "16n", 0.0529, 0.1796, 0.2652]], "relaxed_in": "r²SCAN", "starting_structure": "a calculated one from the Materials Project"}, "ground_state": {"method": "r²SCAN", "program": "dft", "energy_above_hull_meV_per_atom": 0, "magnetic_order": "none"}, "notes_on_the_results": {"notes": ["Every transition is moved up by 1.15 eV, which makes the least direct gap 3.33 eV, as in HSE06. That is also its band gap.", "The transition across r²SCAN's least direct gap, at Z, is weak: its Kane energy 2|p|²/m is 0.39 eV, as a mean over polarisations (0.00 across c and 1.2 along c). The first transition at that point whose mean Kane energy is 1 eV or more lies 2.40 eV higher. But absorption is strong just above that gap, so the transition across the least direct gap doesn't describe the edge.", "The polarisations' onsets lie close together: their spread, from where one reaches 1 per μm to where all do, is 0.03 eV.", "Up to 10 eV, the mean ε₂, smoothed, has 7 peaks, of which the lowest in energy and the most prominent are 6.0 at 3.5 eV, 2.4 at 4.1 eV, 5.4 at 6.3 eV and 5.1 at 8.6 eV."]}, "run_times": {"this_property": ["HSE06 single point with band energies (38 atoms, 45 k-points, bands at 8 k-points): 62 s on 32 vCPUs (AMD EPYC).", "r²SCAN single point with independent-particle optics (38 atoms, 32 k-points, 167 empty bands): 5.9 min on 16 vCPUs (AMD EPYC).", "r²SCAN single point with independent-particle optics (38 atoms, 32 k-points, 1 k-point for the optics, 105 empty bands): 48 s on 4 vCPUs (AMD EPYC).", "Together these used 2.2 vCPU-hours."]}}